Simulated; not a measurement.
{"formula": "Rb4IO6", "space_group": "R-3c", "property": "magnetic ground state among collinear orders", "method": {"name": "r²SCAN", "program": "dft", "known_error": "On oxides and halides that come out as metals without a U in our tests, it told rightly whether a magnet has a net moment or is an antiferromagnet in 25 of 44, and gave moments to 32 of 38 that have no magnetic order. Its competing phases and elements may have used any of our builds. Put on one zero, their energies agreed within 0.13 meV per atom in nine of ten, but about one magnetic run in fifty ended in another state."}, "notes": ["The moments are spins alone, and a site's is that within a sphere whose radius is about 0.4 of its atom's shortest bond.", "The values with spin–orbit coupling rest on a further run, with no atom moved and the spins started along c. All the others leave it out.", "Without a U, r²SCAN can turn an insulating oxide or halide with moments into a metal.", "r²SCAN can give a metal moments that are too large, or that the real one lacks, and can choose the wrong order."], "caution": "Some of these results are doubtful; see the notes after them.", "structure": {"cell": {"a": 10.622, "c": 13.708}, "sites": [["Rb", "6a", 0, 0, 0.25], ["Rb", "18e", 0.349, 0, 0.25], ["I", "6b", 0, 0, 0], ["O", "36f", 0.0123, 0.1513, 0.4207]], "relaxed_in": "r²SCAN", "starting_structure": "a calculated one from the Alexandria database"}, "values": {"magnetic_order": "ferromagnetic", "kind_of_order_is_decided_in_this_method": false, "net_moment_μB_per_formula_unit": 1.0, "magnetisation_T": 0.052, "site_moments_μB": {"O": 0.15}, "spin_polarisation_at_fermi_level_percent": -100, "whole_band_gap_of_the_insulating_spin_eV": 3.16, "with_spin_orbit": {"sizes_of_spin_moments_μB": {"O": 0.15}, "net_spin_moment_μB_per_formula_unit": 1.0}, "without_it_on_the_same_k_points": {"sizes_of_spin_moments_μB": {"O": 0.15}, "net_spin_moment_μB_per_formula_unit": 1.0}, "list_of_orders": [{"order": "spins opposed in all of the O–O pairs at 3.58 Å", "energy_meV_per_magnetic_atom": 0.0}, {"order": "parallel spins", "energy_meV_per_magnetic_atom": 0}, {"order": "no moments", "energy_meV_per_magnetic_atom": 22}]}, "ground_state": {"method": "r²SCAN", "program": "dft", "energy_above_hull_meV_per_atom": 43}, "notes_on_the_results": {"notes": ["By their coarse meshes of k-points, the list's energies can be several meV off.", "The polarisation is averaged over about 0.1 eV, and is negative since it favours the minority spin.", "The magnetic order is undecided, since the lowest states are too close to rank with confidence. One of them has opposed spins and no net moment, and the values are for another.", "No state is clearly lower than this one, of those found from 40 collinear starts. The list's distances and energies, per O, are from rougher runs with fewer k-points, on the structure relaxed from parallel spins. With the full k-points, and relaxed only where that promised a gain, the best other state lies 0.1 meV per O lower. That is so slight that parallel spins are shown by convention.", "The ground state's Fermi level lies about 0.1 eV below a gap of about 2.7 eV, with 2 holes between them for every 22 atoms. It is a half-metal, with its gap in the majority spin."]}}